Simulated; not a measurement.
{"formula": "Fe2Pd2Au", "space_group": "C2/m", "property": "relaxed structure and formation energy", "method": {"name": "r²SCAN", "program": "dft", "known_error": "On magnetic metals in our tests, it missed measured formation enthalpies by 0.08 eV per atom and volumes by 2% on average. Its competing phases and elements may have used any of our builds. Put on one zero, their energies agreed within 0.13 meV per atom in nine of ten, but about one magnetic run in fifty ended in another state."}, "notes": ["A learned potential took the relaxation's first steps, and DFT finished it. No distortion of lower symmetry was looked for, except any that an order of spins or orbitals brings, so the crystal may be unstable against one.", "The values with spin–orbit coupling rest on a further run, with no atom moved and the spins started along c. All the others leave it out.", "The hull is built from a list of measured and predicted phases of these elements, in the same method. Most of those were relaxed by a learned potential and then loosely by DFT, which in a few left the potential's cell as it was.", "In our tests the cohesive energies of 22 transition metals missed by 0.4 eV per atom on average, and a compound carries its elements' errors in proportion.", "The states at the Fermi level are averaged over about 0.1 eV.", "The formation energy is relative to ferromagnetic bcc Fe, fcc Pd (ferromagnetic in r²SCAN, unlike the real metal; the moments lower that metal by about 10 meV per Pd atom) and fcc Au.", "Our list of phases has no other structure of this formula, so none was compared.", "r²SCAN puts the magnetic metals Cr, Fe and Co too low in energy beside many of their compounds, so one that has been made can seem unstable, most of all where that element is among its competing phases. In our tests, the formation energies of CoSb, Co₂P, Zr₂Co, HfCo₂, FeGe, FeSi and Cr₃Si lay about 0.1 to 0.2 eV per atom above measured ones, but those of Pt's alloys with Cr or Fe (CrPt₃, FePt, FePt₃ and Fe₃Pt) lay about as far below.", "r²SCAN can give a metal moments that are too large, or that the real one lacks, and can choose the wrong order."], "values": {"formation_energy_eV_per_atom": -0.085, "energy_above_hull_meV_per_atom": 43, "cohesive_energy_eV_per_atom": 4.28, "band_gap_eV": 0.0, "states_at_fermi_level_per_eV_per_atom": 0.5, "unenhanced_sommerfeld_coefficient_mJ_per_K2_per_mol_of_atoms": 1.17, "density_g_per_cm3": 11.88, "volume_Å3_per_atom": 14.57, "magnetic_order": "ferromagnetic", "kind_of_order_is_decided_in_this_method": true, "net_moment_μB_per_formula_unit": 7.06, "formation_energy_with_spin_orbit_eV_per_atom": -0.093, "band_gap_with_spin_orbit_eV": 0.0, "states_at_fermi_level_with_spin_orbit_per_eV_per_atom": 0.5, "dimensions_of_bonding": 3, "is_polar": false, "nearest_neighbours_Å": {"Fe–Fe": 2.46, "Fe–Pd": 2.62, "Fe–Au": 2.71}, "neighbours": {"Fe": "3 Fe (1 at 2.46 and 2 at 3.05 Å), 6 Pd (2 at 2.62, 2 at 2.65 and 2 at 2.84 Å) and 3 Au (2 at 2.71 and 1 at 2.80 Å) [cuboctahedron]", "Pd": "6 Fe (2 at 2.62, 2 at 2.65 and 2 at 2.84 Å), 3 Pd (1 at 2.72 and 2 at 2.85 Å) and 3 Au (2 at 2.80 and 1 at 2.81 Å) [cuboctahedron]", "Au": "6 Fe (4 at 2.71 and 2 at 2.80 Å) and 6 Pd (4 at 2.80 and 2 at 2.81 Å) [cuboctahedron]"}, "lowest_mixture_of_other_formulas": [{"formula": "FePd2Au", "space_group": "P4/mmm", "share_of_atoms": 0.8, "formation_energy_eV_per_atom": -0.16, "structure_is_from": "OQMD"}, {"formula": "Fe", "share_of_atoms": 0.2}], "energy_above_that_mixture_meV_per_atom": 43}, "structure": {"cell": {"a": 8.241, "b": 4.052, "c": 5.682, "beta": 129.81}, "sites": [["Fe", "4i", 0.4177, 0, 0.2279], ["Pd", "4i", 0.2073, 0, 0.6304], ["Au", "2a", 0, 0, 0]], "relaxed_in": "r²SCAN", "before_relaxation": {"source": "a calculated one from the Alexandria database", "space_group": "C2/m", "cell": {"a": 8.559, "b": 3.983, "c": 5.937, "beta": 133.08}, "sites": [["Fe", "4i", 0.4153, 0, 0.223], ["Pd", "4i", 0.2025, 0, 0.6195], ["Au", "2a", 0, 0, 0]]}}, "run_times": {"relaxation_and_ground_state": ["The learned potential PET-OMat, first guess at the structure, which DFT may not use (5 atoms): 9 s on 4 vCPUs (AMD EPYC).", "r²SCAN single point, 7 runs (5 atoms): from 12 s (144 k-points, spin-polarised) to 31 s (600 k-points, spin-polarised, light settings) on 4 vCPUs (AMD EPYC), summing to 2.4 min.", "r²SCAN single point, 13 runs (spin-polarised): from 10 s (10 atoms, 300 k-points, light settings) to 42 s (20 atoms, 150 k-points, light settings) on 16 vCPUs, summing to 4.1 min.", "r²SCAN relaxation, 5 runs (spin-polarised): from 18 s (5 atoms, 540 k-points, 4 steps) to 41 s (5 atoms, 1,215 k-points, 6 steps) on 16 vCPUs (AMD EPYC), summing to 2.2 min.", "r²SCAN single point with band energies, 2 runs (5 atoms, 1,215 k-points, bands at 387 k-points, spin-polarised): 17 s each on 16 vCPUs.", "r²SCAN single point with density of states (5 atoms, 245 k-points, 1,960-point k-mesh for the density of states, spin-polarised): 14 s on 16 vCPUs (AMD EPYC).", "r²SCAN+SOC single point with density of states (5 atoms, 245 k-points, 1,960-point k-mesh for the density of states): 29 s on 16 vCPUs (AMD EPYC).", "Together these used 2.2 vCPU-hours."]}}